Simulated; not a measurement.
{"formula": "Ba2Zn2GeSi", "space_group": "P-6m2", "property": "Bader charges", "method": {"name": "r²SCAN, with Bader's analysis of the density", "program": "our DFT code", "known_error": "In our tests on over 100 crystals, our DFT code's and VASP's mean charges of an element differed by 0.01 e in the median, and by about 0.3 e at most, in perchlorates, where our DFT code's match a calculation with all the electrons."}, "notes": ["Sites are numbered by element in the order of the structure's list, and are given only where an element's atoms differ by 0.05 e or more.", "A Bader charge is not an oxidation state: in a salt it's usually smaller, and in an alloy it also counts how the atoms share the space.", "Our own script averages the atoms' charges, and gives any maximum of the density on a bond between two like atoms of a non-metal or metalloid to those atoms.", "Electrons between the atoms, as in an electride, count as an atom's unless the density has a maximum there."], "structure": {"cell": {"a": 4.386, "c": 9.82}, "sites": [["Ba", "2g", 0, 0, 0.2483], ["Zn", "1c", "1/3", "2/3", 0], ["Zn", "1f", "2/3", "1/3", 0.5], ["Ge", "1d", "1/3", "2/3", 0.5], ["Si", "1e", "2/3", "1/3", 0]], "relaxed_in": "r²SCAN", "starting_structure": "a calculated one from the Open Quantum Materials Database"}, "values": {"mean_charges_e": {"Ba": 1.26, "Zn": -0.12, "Ge": -1.15, "Si": -1.13}, "charges_of_unlike_sites_e": {"Zn1": -0.15, "Zn2": -0.1}, "mean_basin_volumes_Å3": {"Ba": 28.6, "Zn": 21.4, "Ge": 32.1, "Si": 31.5}}, "ground_state": {"method": "r²SCAN", "program": "our DFT code", "energy_above_hull_meV_per_atom": 1, "magnetic_order": "none"}, "run_times": {"this_property": ["Our DFT code, r²SCAN single point with Bader charges (6 atoms, 605 k-points): 15 s on 4 vCPUs (AMD EPYC)."]}}